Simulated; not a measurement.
{"material": "amorphous N₅₅Si₄₅ at 2.443 g/cm³", "family": "covalent amorphous films", "design": {"base": "Si", "second": "N", "second_percent": 55, "third": null, "third_percent": 0, "fourth": null, "fourth_percent": 0, "packing": 81}, "nominal_atomic_percent": {"N": 55.0, "Si": 45.0}, "method": "One cell of this glass, which learned potentials quenched from the melt and DFT then relaxed. One cell's values scatter about the glass's. Springs hindered gas molecules from forming while it was hot, and where there is Si they also hinder any O from bonding to C or H. The density is an input. So fast a quench leaves far more dangling bonds than a real film has, and the composition may really crystallise or unmix. VASP then calculated the cells in r²SCAN+rVV10 at one k-point, without spin. A cell counts as relaxed if no force is over 0.15 eV/Å. A learned potential proposes how the ions follow a strain or a field, and directions in which it slides are pinned. That can leave one cell's modulus a fifth too high. The moduli are Voigt's averages, an upper bound. Neighbours are counted within 0.4 Å of the sum of their covalent radii but not across four-membered rings, and their means are over the atoms other than hydrogen. The mean bond length averages each kind of bond's median, and leaves out bonds to hydrogen. The formation energy is from the elements' crystals and molecules, whose runs had their own cutoff and k-meshes, with no correction. The electrons' responses are plain r²SCAN's. The spectrum is of independent electrons on a finer mesh, with the empty bands raised by HSE06's shift. The index is at 633 nm, from ε∞ in a finite field, with that spectrum's dispersion. A defect's absorption can pull a cell's index below √ε∞.", "check_against_measurements": {"summary": "Against measurements on deposited films, at their measured densities, this method's mean error, and its root-mean-square error in a change, were: Young's modulus 15% high and 31% (9 cases, and 4 with no value); index 31% high and 76% (10 cases, and 7 with no value); dielectric constant κ 4% low and 23% (13 cases, and 1 with no value). Over amorphous materials of all sorts, they were 1% high and 2% for 50 bond lengths, and 1% high and 13% for 53 coordination numbers. The index did no better than predicting no change. No formation energy or thermal conductivity was compared.", "properties": {"Young's modulus": {"bar": "missed, with an error in a change of 31%, against a bar of 22% and 143% for predicting no change", "least_change_taken_as_resolved": "37%"}, "dielectric constant κ": {"bar": "missed, with an error in a change of 23%, against a bar of 15% and 40% for predicting no change", "least_change_taken_as_resolved": "27%"}, "mean bond length": {"bar": "missed, with an error in a change of 2.7% among films, against a bar of 2% and 22% for predicting no change", "least_change_taken_as_resolved": "4%"}, "mean coordination number": {"bar": "missed, with an error in a change of 13% (15% among films), against a bar of 10% and 69% for predicting no change", "least_change_taken_as_resolved": "17%"}}, "failed": {"refractive index": "an error in a change of 76%, against a bar of 3.5% and 18% for predicting no change"}}, "atoms_in_the_cell": {"N": 56, "Si": 46}, "density_g_per_cm3": 2.443, "youngs_modulus_gpa": 174.989, "mean_coordination": 3.412, "mean_bond_length_angstrom": 1.776, "formation_energy_ev_per_atom": -0.932, "pressure_gpa": -3.478, "static_dielectric_constant": 5.986, "refractive_index": 1.995, "bulk_modulus_gpa": 110.522, "shear_modulus_gpa": 70.782, "electronic_dielectric_constant": 3.789, "hse06_gap_between_levels_at_gamma_ev": 2.378, "failures": [], "structure_from_the_learned_potential": {"cubic_cell_side_angstrom": 11.217, "positions_angstrom": {"N": [[0.365, 0.171, 5.32], [9.43, 3.692, 2.65], [3.186, 0.811, 4.25], [5.243, 7.881, 3.192], [9.83, 7.769, 8.911], [3.289, 6.521, 4.608], [7.315, 7.008, 10.042], [2.584, 7.819, 2.133], [10.595, 6.947, 6.314], [2.69, 3.198, 1.945], [8.869, 4.32, 11.08], [2.288, 6.6, 8.763], [5.565, 9.987, 4.593], [2.633, 9.511, 4.363], [0.43, 0.381, 8.338], [3.931, 0.437, 9.156], [2.549, 4.791, 10.891], [7.424, 5.589, 1.386], [0.273, 9.489, 1.392], [6.048, 6.645, 5.18], [4.311, 10.069, 2.039], [7.177, 2.574, 1.653], [5.86, 1.555, 4.92], [4.839, 5.29, 2.74], [3.622, 4.923, 6.987], [1.501, 3.221, 7.937], [5.094, 7.21, 0.654], [0.17, 3.374, 0.747], [7.912, 8.258, 5.101], [5.247, 4.212, 0.365], [7.216, 8.764, 7.728], [0.749, 2.458, 3.563], [3.915, 2.059, 6.808], [11.175, 5.275, 9.71], [1.974, 2.007, 10.427], [10.616, 2.849, 9.244], [8.736, 5.06, 5.192], [9.482, 2.123, 4.921], [7.858, 11.035, 5.841], [3.55, 3.661, 4.591], [4.119, 3.247, 9.23], [5.051, 2.575, 2.774], [4.094, 7.95, 7.497], [4.825, 5.995, 9.422], [9.854, 9.662, 6.917], [10.48, 0.865, 2.427], [1.071, 8.817, 7.465], [5.201, 9.04, 9.682], [8.191, 6.255, 7.296], [2.05, 0.501, 1.757], [2.443, 9.509, 9.356], [4.5, 1.451, 0.364], [1.143, 5.101, 5.486], [5.394, 10.738, 7.139], [0.749, 7.181, 11.109], [2.628, 10.89, 6.861]], "Si": [[0.852, 1.955, 9.033], [11.193, 4.14, 8.13], [5.701, 5.642, 1.308], [3.956, 3.846, 2.927], [1.244, 8.215, 1.134], [6.277, 8.381, 4.486], [4.017, 0.466, 7.47], [10.797, 2.719, 2.238], [6.631, 2.487, 3.507], [6.207, 0.012, 5.642], [3.258, 3.392, 7.715], [10.566, 0.06, 6.891], [10.831, 1.294, 4.226], [7.674, 6.483, 5.635], [2.494, 8.194, 8.249], [4.867, 6.419, 4.0], [4.23, 4.606, 10.275], [2.035, 10.9, 5.267], [5.591, 7.394, 10.234], [4.326, 8.284, 1.829], [1.558, 5.949, 10.147], [4.073, 10.326, 3.747], [8.319, 6.041, 11.138], [3.618, 11.195, 0.933], [2.298, 7.827, 3.992], [1.577, 10.366, 8.121], [5.527, 2.627, 1.114], [8.201, 3.946, 1.425], [3.887, 6.281, 8.016], [8.718, 1.371, 6.421], [9.656, 5.459, 6.673], [4.209, 2.122, 5.12], [0.475, 11.045, 1.817], [2.806, 5.036, 5.422], [8.089, 7.461, 8.536], [1.878, 3.336, 0.415], [3.687, 1.811, 10.09], [10.683, 8.266, 7.438], [5.522, 9.148, 7.926], [0.621, 6.624, 5.216], [8.697, 3.554, 4.27], [8.24, 9.453, 6.364], [10.417, 3.857, 10.595], [2.201, 1.813, 2.917], [3.857, 10.15, 10.059], [10.375, 6.889, 10.286]]}}, "structure_relaxed_by_dft": {"cubic_cell_side_angstrom": 11.217, "positions_angstrom": {"N": [[0.383, 0.146, 5.263], [9.396, 3.687, 2.643], [2.965, 1.086, 4.328], [5.052, 8.013, 3.298], [9.805, 7.763, 8.925], [3.267, 6.536, 4.733], [7.307, 7.005, 10.048], [2.388, 7.676, 2.304], [10.564, 6.915, 6.405], [2.664, 3.264, 1.979], [8.871, 4.319, 11.075], [2.293, 6.596, 8.738], [5.75, 9.933, 4.582], [2.75, 9.481, 4.385], [0.454, 0.384, 8.281], [3.948, 0.433, 9.154], [2.54, 4.797, 10.874], [7.417, 5.585, 1.384], [0.428, 9.561, 1.184], [6.129, 6.611, 5.059], [4.255, 9.984, 1.957], [7.152, 2.58, 1.678], [5.799, 1.528, 4.892], [4.804, 5.365, 2.761], [3.664, 4.909, 7.042], [1.536, 3.214, 7.95], [5.1, 7.175, 0.677], [0.158, 3.376, 0.73], [7.993, 8.204, 5.146], [5.23, 4.226, 0.402], [7.213, 8.747, 7.719], [0.669, 2.538, 3.555], [3.968, 2.075, 6.83], [11.166, 5.261, 9.672], [1.98, 2.008, 10.44], [10.633, 2.833, 9.229], [8.777, 5.028, 5.219], [9.477, 2.095, 4.915], [7.867, 11.05, 5.887], [3.58, 3.748, 4.634], [4.14, 3.234, 9.274], [5.031, 2.665, 2.804], [4.116, 7.932, 7.506], [4.827, 5.992, 9.447], [9.867, 9.668, 6.936], [10.509, 0.873, 2.389], [1.079, 8.803, 7.417], [5.184, 9.032, 9.68], [8.179, 6.219, 7.323], [2.056, 0.597, 1.787], [2.451, 9.54, 9.277], [4.492, 1.463, 0.406], [1.157, 5.104, 5.66], [5.375, 10.711, 7.107], [0.742, 7.196, 11.04], [2.649, 10.927, 6.794]], "Si": [[0.874, 1.935, 9.033], [0.017, 4.121, 8.122], [5.682, 5.661, 1.333], [3.924, 3.92, 2.96], [1.543, 8.342, 0.891], [6.393, 8.32, 4.48], [4.03, 0.472, 7.464], [10.768, 2.722, 2.217], [6.584, 2.495, 3.549], [6.217, 0.004, 5.631], [3.304, 3.376, 7.751], [10.571, 0.084, 6.83], [10.825, 1.282, 4.195], [7.715, 6.447, 5.643], [2.491, 8.193, 8.231], [4.793, 6.486, 4.022], [4.228, 4.607, 10.298], [2.131, 10.973, 5.16], [5.578, 7.393, 10.257], [3.854, 8.267, 1.397], [1.549, 5.963, 10.128], [4.352, 9.604, 3.626], [8.307, 6.029, 11.138], [3.573, 0.004, 0.989], [2.239, 7.808, 4.044], [1.608, 10.381, 8.031], [5.499, 2.651, 1.145], [8.181, 3.938, 1.421], [3.902, 6.275, 8.043], [8.701, 1.433, 6.478], [9.651, 5.415, 6.732], [4.125, 2.143, 5.113], [0.51, 11.072, 1.728], [2.829, 5.046, 5.509], [8.077, 7.457, 8.54], [1.874, 3.353, 0.431], [3.698, 1.79, 10.109], [10.68, 8.277, 7.47], [5.509, 9.136, 7.914], [0.652, 6.634, 5.383], [8.706, 3.521, 4.276], [8.262, 9.465, 6.375], [10.42, 3.85, 10.575], [2.148, 1.886, 2.982], [3.818, 10.146, 10.101], [10.395, 6.902, 10.304]]}}, "run_times": ["melt and quenches on learned NEPs in LAMMPS, and an anneal on PET-MAD-S 1.6, 6 runs (98 to 102 atoms): 5,099 to 6,906 s each on 4 vCPUs (AMD EPYC).", "r²SCAN+rVV10 relaxation in VASP, 6 runs (98 to 102 atoms): 384 to 2,492 s each on 16 vCPUs (AMD EPYC, Intel Xeon).", "r²SCAN response to a field in VASP, 4 runs (98 to 102 atoms): 1,297 to 2,173 s each on 16 vCPUs (AMD EPYC, Intel Xeon).", "r²SCAN response to a field in VASP (again, by damped steps, as the Born charges had missed their sum rule), 4 runs (98 to 102 atoms): 1,870 to 5,010 s each on 16 vCPUs (AMD EPYC, Intel Xeon).", "r²SCAN+rVV10 force constants in VASP, 4 runs (98 to 102 atoms): 773 to 869 s each on 16 vCPUs (AMD EPYC).", "r²SCAN+rVV10 elastic constants in VASP, 6 runs (98 to 102 atoms): 770 to 1,248 s each on 16 vCPUs (AMD EPYC, Intel Xeon).", "HSE06 levels in VASP, 4 runs (98 to 102 atoms): 92 to 218 s each on 16 vCPUs (AMD EPYC, Intel Xeon).", "r²SCAN optical spectrum in VASP, 4 runs (98 to 102 atoms): 347 to 446 s each on 16 vCPUs (AMD EPYC, Intel Xeon)."]}